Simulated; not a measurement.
{"material": "amorphous As₃₁Ge₁₆Se₅₃", "family": "infrared chalcogenide glasses", "design": {"base": "Se", "second": "As", "second_percent": 31, "third": "Ge", "third_percent": 16, "fourth": null, "fourth_percent": 0}, "nominal_atomic_percent": {"As": 31.0, "Ge": 16.0, "Se": 53.0}, "method": "One cell of this glass, which learned potentials quenched from the melt and DFT then relaxed. One cell's values scatter about the glass's. The melts were cooled under a load, which was chosen to bring six trial glasses near their measured densities. So fast a quench leaves more disorder than a real glass has, and the composition may really crystallise or unmix. VASP then calculated the cells in r²SCAN+rVV10 at one k-point, without spin. A cell counts as relaxed if no force is over 0.15 eV/Å. A learned potential proposes how the ions follow a strain or a field, and directions in which it slides are pinned. That can leave one cell's modulus a fifth too high. The moduli are Voigt's averages, an upper bound. Neighbours are counted within 0.4 Å of the sum of their covalent radii but not across four-membered rings, and their means are over the atoms. The mean bond length averages each kind of bond's median. The formation energy is from the elements' crystals and molecules, whose runs had their own cutoff and k-meshes, with no correction. The electrons' responses are plain r²SCAN's. The spectrum is of independent electrons on a finer mesh, with the empty bands raised by HSE06's shift. Tauc's line is fitted where α is 100,000 to 400,000 per cm. The index is at 1550 nm, from that spectrum alone. The index leaves out the defects' absorption, below the Tauc gap or under 0.25 eV in r²SCAN. A nearly gapless cell's index can be a fifth from the others'.", "check_against_measurements": {"summary": "Against measurements on chalcogenide films and glasses, this method's mean error, and its root-mean-square error in a change, were: density 3% low and 4% (32 cases, and 1 with no value); Young's modulus 14% low and 20% (32 cases); index 7% high and 11% (18 cases); dielectric constant κ 4% high and 24% (8 cases, and 2 with no value); Tauc gap 22% low and 29% (27 cases). Over amorphous materials of all sorts, they were 1% high and 2% for 50 bond lengths, and 1% high and 13% for 53 coordination numbers. Between like materials the Tauc gap did no better than predicting no change. There were too few cases to judge dielectric constant κ. No formation energy or thermal conductivity was compared.", "properties": {"density": {"bar": "met", "least_change_taken_as_resolved": "10%"}, "Young's modulus": {"bar": "missed, with an error in a change of 20%, against a bar of 13% and 44% for predicting no change", "least_change_taken_as_resolved": "22%"}, "refractive index": {"bar": "missed, with an error in a change of 11%, against a bar of 3.5% and 22% for predicting no change", "least_change_taken_as_resolved": "13%"}, "mean bond length": {"bar": "missed, with an error in a change of 2.7% among films, against a bar of 2% and 22% for predicting no change", "least_change_taken_as_resolved": "4%"}, "mean coordination number": {"bar": "missed, with an error in a change of 13% (15% among films), against a bar of 10% and 69% for predicting no change", "least_change_taken_as_resolved": "17%"}}, "failed": {"Tauc gap, between like materials": "an error in a change of 29%, against a bar of 9% and 24% for predicting no change"}}, "atoms_in_the_cell": {"As": 32, "Ge": 16, "Se": 54}, "density_g_per_cm3": 4.232, "youngs_modulus_gpa": 16.871, "mean_coordination": 2.627, "mean_bond_length_angstrom": 2.42, "formation_energy_ev_per_atom": -0.076, "static_dielectric_constant": 11.391, "refractive_index": 2.767, "tauc_gap_ev": 1.504, "bulk_modulus_gpa": 14.508, "shear_modulus_gpa": 6.458, "electronic_dielectric_constant": 7.832, "hse06_gap_between_levels_at_gamma_ev": 0.67, "failures": [], "structure_from_the_learned_potential": {"cubic_cell_side_angstrom": 14.501, "positions_angstrom": {"As": [[9.052, 4.745, 9.475], [13.797, 13.187, 5.91], [0.359, 2.815, 13.871], [8.593, 14.394, 1.386], [11.167, 3.826, 10.414], [14.078, 14.396, 8.113], [9.628, 4.843, 1.843], [3.446, 13.832, 10.758], [1.082, 6.626, 4.548], [10.794, 10.069, 5.792], [6.128, 13.252, 9.216], [10.513, 13.783, 14.45], [1.402, 12.774, 8.565], [7.274, 9.656, 10.205], [3.272, 4.893, 2.694], [3.414, 1.433, 14.34], [4.848, 10.43, 4.386], [6.83, 6.408, 11.055], [7.21, 4.136, 4.164], [10.261, 6.07, 4.827], [10.449, 8.131, 7.415], [10.652, 1.067, 7.465], [7.471, 4.021, 11.249], [11.912, 6.297, 6.616], [2.588, 2.543, 2.015], [2.018, 6.418, 8.946], [4.193, 14.098, 5.312], [6.222, 0.903, 4.631], [1.767, 5.707, 0.826], [11.117, 14.411, 11.07], [8.489, 2.259, 7.327], [10.116, 2.054, 11.79]], "Ge": [[2.63, 0.594, 3.651], [13.844, 9.322, 13.455], [11.713, 2.377, 13.636], [2.57, 11.111, 13.155], [4.506, 2.228, 11.413], [6.53, 10.245, 7.332], [11.021, 10.205, 14.131], [13.56, 7.712, 5.488], [1.144, 3.94, 7.13], [8.353, 7.516, 14.32], [13.33, 10.004, 8.442], [2.345, 7.591, 12.285], [4.256, 12.915, 1.546], [1.215, 1.4, 7.0], [10.199, 2.585, 1.107], [6.12, 7.08, 2.998]], "Se": [[5.799, 3.19, 9.718], [0.096, 11.252, 9.96], [4.935, 12.003, 7.561], [0.224, 4.402, 4.982], [1.355, 12.024, 6.271], [6.278, 7.063, 13.302], [8.123, 8.079, 2.135], [4.342, 3.462, 13.458], [4.623, 11.365, 14.316], [3.256, 4.994, 7.413], [0.328, 6.978, 2.311], [6.113, 11.66, 10.985], [5.256, 0.124, 12.226], [6.653, 6.251, 5.164], [9.65, 14.169, 9.186], [13.52, 0.826, 13.613], [5.18, 0.606, 1.269], [12.055, 2.694, 8.493], [10.811, 11.822, 1.33], [2.392, 1.534, 10.536], [0.089, 4.941, 9.007], [2.002, 13.249, 2.236], [3.219, 7.394, 14.459], [13.051, 4.364, 13.529], [5.924, 12.15, 3.055], [5.553, 3.041, 5.482], [12.443, 10.918, 12.372], [14.488, 7.511, 12.044], [5.832, 8.42, 8.654], [9.523, 13.075, 12.358], [1.708, 13.167, 12.387], [0.35, 8.734, 7.2], [9.203, 6.808, 10.766], [12.303, 8.442, 0.528], [10.284, 0.91, 2.815], [5.444, 5.168, 1.699], [12.395, 9.362, 4.203], [7.631, 0.149, 6.45], [8.068, 1.956, 0.261], [11.608, 8.752, 9.437], [3.194, 5.797, 10.997], [11.655, 5.439, 3.035], [1.019, 10.334, 0.267], [0.514, 1.0, 4.737], [3.539, 0.852, 7.268], [7.067, 9.841, 5.071], [9.345, 3.602, 5.39], [12.032, 11.635, 7.239], [0.271, 2.907, 1.802], [4.259, 8.565, 2.96], [8.523, 10.79, 8.46], [9.879, 5.661, 14.091], [8.945, 9.528, 13.209], [3.27, 9.61, 11.436]]}}, "structure_relaxed_by_dft": {"cubic_cell_side_angstrom": 14.534, "positions_angstrom": {"As": [[9.123, 4.632, 9.434], [14.151, 13.226, 5.809], [0.286, 2.592, 13.891], [8.477, 0.037, 1.4], [11.271, 3.792, 10.381], [14.135, 14.396, 8.043], [9.544, 5.06, 1.669], [3.721, 13.572, 10.787], [1.181, 6.619, 4.512], [10.966, 10.037, 5.562], [6.071, 13.298, 9.447], [10.474, 13.839, 0.066], [1.429, 12.838, 8.745], [7.235, 9.633, 10.269], [3.331, 4.919, 2.683], [3.464, 1.233, 14.325], [4.811, 10.408, 4.442], [6.812, 6.318, 10.861], [7.52, 4.211, 4.257], [10.405, 6.262, 4.577], [10.572, 8.103, 7.232], [10.642, 1.03, 7.491], [7.639, 4.003, 11.329], [12.018, 6.262, 6.466], [2.693, 2.575, 1.957], [2.019, 6.505, 9.064], [4.229, 14.257, 5.338], [6.387, 0.894, 4.835], [1.801, 5.681, 0.816], [11.341, 14.405, 11.188], [8.521, 2.197, 7.523], [10.147, 2.012, 11.675]], "Ge": [[2.682, 0.713, 3.663], [13.766, 9.326, 13.586], [11.599, 2.404, 13.664], [2.318, 11.211, 13.316], [4.653, 2.07, 11.455], [6.478, 10.361, 7.404], [10.939, 10.263, 14.18], [13.701, 7.72, 5.456], [1.163, 3.988, 7.189], [8.222, 7.635, 14.131], [13.388, 10.054, 8.325], [2.27, 7.659, 12.412], [4.187, 12.899, 1.641], [1.265, 1.473, 7.07], [9.974, 2.762, 0.984], [6.12, 7.101, 2.898]], "Se": [[6.172, 2.788, 9.834], [0.025, 11.263, 9.966], [4.903, 12.128, 7.657], [0.318, 4.385, 4.981], [1.641, 12.108, 6.452], [6.184, 7.233, 13.015], [7.937, 8.281, 1.883], [4.303, 3.321, 13.47], [4.429, 11.344, 14.447], [3.259, 5.058, 7.554], [0.296, 6.877, 2.316], [6.122, 11.59, 11.182], [5.23, 14.51, 12.488], [6.788, 6.381, 5.05], [10.243, 13.8, 9.169], [13.273, 0.714, 13.942], [5.192, 0.526, 1.371], [12.125, 2.657, 8.446], [10.684, 11.831, 1.403], [2.642, 1.266, 10.476], [0.039, 5.073, 8.978], [1.965, 13.335, 2.348], [3.227, 7.41, 0.015], [13.123, 4.254, 13.486], [5.874, 12.139, 3.132], [5.752, 3.105, 5.49], [12.441, 10.99, 12.492], [14.442, 7.5, 12.209], [5.701, 8.532, 8.679], [9.594, 13.193, 12.454], [1.469, 13.201, 12.557], [0.464, 8.855, 7.095], [9.15, 6.854, 10.604], [12.129, 8.417, 0.515], [9.971, 1.29, 2.87], [5.474, 5.183, 1.616], [12.601, 9.286, 4.028], [7.417, 0.147, 6.955], [7.899, 1.961, 0.079], [11.665, 8.754, 9.278], [3.098, 5.833, 11.131], [11.677, 5.358, 2.725], [0.915, 10.207, 0.43], [0.545, 1.054, 4.799], [3.604, 1.013, 7.275], [7.013, 9.825, 5.162], [9.527, 4.181, 5.664], [12.122, 11.612, 7.016], [0.358, 2.905, 1.779], [4.224, 8.557, 3.015], [8.508, 10.757, 8.525], [9.738, 5.786, 13.911], [8.886, 9.694, 13.139], [3.119, 9.699, 11.595]]}}, "run_times": ["melt and quench on a learned NEP in LAMMPS, and an anneal on PET-MAD-S 1.6, 6 runs (98 to 102 atoms): 1,260 to 1,332 s each on 4 vCPUs (AMD EPYC).", "r²SCAN+rVV10 relaxation in VASP, 6 runs (98 to 102 atoms): 461 to 2,038 s each on 16 vCPUs (AMD EPYC, Intel Xeon).", "r²SCAN response to a field in VASP, 4 runs (98 to 102 atoms): 2,029 to 3,194 s each on 16 vCPUs (AMD EPYC).", "r²SCAN+rVV10 force constants in VASP, 4 runs (98 to 102 atoms): 377 to 1,519 s each on 16 vCPUs (AMD EPYC, Intel Xeon).", "r²SCAN+rVV10 elastic constants in VASP, 6 runs (98 to 102 atoms): 748 to 1,019 s each on 16 vCPUs (AMD EPYC, Intel Xeon).", "HSE06 levels in VASP, 4 runs (98 to 102 atoms): 144 to 287 s each on 16 vCPUs (AMD EPYC, Intel Xeon).", "r²SCAN optical spectrum in VASP, 4 runs (98 to 102 atoms): 433 to 695 s each on 16 vCPUs (AMD EPYC)."]}